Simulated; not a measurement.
{"formula": "C8H16N4S2", "space_group": "P-1", "property": "orbital make-up of the electronic states", "method": {"name": "r²SCAN+rVV10, with Löwdin's projections of the states", "program": "our DFT code", "known_error": "In our tests on 61 crystals, our DFT code and VASP agreed within 0.05 eV on a centre and 1 point on a share nine times in ten, but another choice of orbitals often changes a share by 10 to 60% of itself, and typically moves a centre by 0.1 eV, or by 0.3 for an early metal's d and 0.7 for a metal's p."}, "notes": ["Our DFT code projects the states on free atoms' orbitals, made orthogonal by Löwdin's method, and our own script averages over energy, so counts and shares are approximate.", "A shell's centre is the mean energy of the middle 80% of its filled states, over all its element's atoms, and its marks are the means around their 10% and 90% points. Its count includes its share of the bonds, so a formally empty shell has one too.", "Energies are from the valence-band top, and states are counted down to −12 eV. A shell may have gaps between its marks, so its centre is a mean and needn't be a level. Weight in a distant band can pull a mark far out, and the centre too.", "The shares of the highest filled and the lowest empty state are means over any states that are degenerate with them. Those within 0.3 eV can differ, since a flatter band nearby can outweigh that state.", "The rest of the states lies in shells that aren't named, such as most elements' outer s, or in no orbital, as between the atoms."], "caution": "Some of these results are doubtful; see the notes after them.", "structure": {"cell": {"a": 5.993, "b": 8.275, "c": 11.964, "alpha": 76.47, "beta": 87.56, "gamma": 70.6}, "sites": [["C", "2i", 0.0319, 0.4317, 0.4633], ["C", "2i", 0.256, 0.1025, 0.7644], ["C", "2i", 0.2948, 0.1851, 0.2029], ["C", "2i", 0.3206, 0.9498, 0.7018], ["C", "2i", 0.3793, 0.0506, 0.1267], ["C", "2i", 0.3533, 0.9588, 0.3753], ["C", "2i", 0.3953, 0.8265, 0.2976], ["C", "2i", 0.4598, 0.5761, 0.0305], ["H", "2i", 0.1058, 0.2168, 0.2184], ["H", "2i", 0.1544, 0.2283, 0.7078], ["H", "2i", 0.1508, 0.0778, 0.8393], ["H", "2i", 0.168, 1.0075, 0.397], ["H", "2i", 0.2307, 0.032, 0.0877], ["H", "2i", 0.2043, 0.4869, 0.9175], ["H", "2i", 0.2278, 0.9915, 0.6178], ["H", "2i", 0.2294, 0.8223, 0.2662], ["H", "2i", 0.3164, 0.2889, 0.3832], ["H", "2i", 0.2748, 0.8376, 0.7522], ["H", "2i", 0.3258, 0.3086, 0.1635], ["H", "2i", 0.3563, 0.4507, 0.4514], ["H", "2i", 0.4069, 0.298, 0.8726], ["H", "2i", 0.4878, 0.093, 0.0582], ["H", "2i", 0.4596, 0.8984, 0.4554], ["H", "2i", 0.5017, 0.307, 0.6564], ["N", "2i", 0.2489, 0.3908, 0.427], ["N", "2i", 0.3719, 0.4035, 0.9132], ["N", "2i", 0.4226, 0.1112, 0.3158], ["N", "2i", 0.4735, 0.1214, 0.8037], ["S", "2i", 0.1659, 0.6564, 0.5669], ["S", "2i", 0.1757, 0.7051, 0.0223]], "relaxed_in": "r²SCAN+rVV10", "starting_structure": "a measured one from the Crystallography Open Database"}, "values": {"filled_shells": {"C 2p": {"electrons_per_atom": 2.8, "centre_eV": -5.8, "lower_mark_eV": -9.9, "upper_mark_eV": -3.0}, "H 1s": {"electrons_per_atom": 0.7, "centre_eV": -6.38, "lower_mark_eV": -11.2, "upper_mark_eV": -3.1}, "N 2p": {"electrons_per_atom": 3.7, "centre_eV": -5.73, "lower_mark_eV": -10.6, "upper_mark_eV": -1.0}, "S 3p": {"electrons_per_atom": 4.4, "centre_eV": -1.85, "lower_mark_eV": -5.5, "upper_mark_eV": -0.4}}, "shares_within_0.3_eV_of_the_valence_band_top_percent": {"N 2p": 45, "C 2p": 24, "S 3p": 15, "H 1s": 7, "the rest": 9}, "shares_within_0.3_eV_of_the_conduction_band_bottom_percent": {"C 2p": 38, "N 2p": 29, "S 3p": 27, "H 1s": 1, "the rest": 5}, "shares_of_the_highest_filled_state_percent": {"N 2p": 40, "S 3p": 25, "C 2p": 21, "H 1s": 6, "the rest": 7}, "shares_of_the_lowest_empty_state_percent": {"C 2p": 38, "N 2p": 28, "S 3p": 27, "H 1s": 1, "the rest": 6}}, "ground_state": {"method": "r²SCAN+rVV10", "program": "our DFT code", "energy_above_hull_meV_per_atom": 175, "magnetic_order": "none"}, "notes_on_the_results": {"notes": ["What a shell has below the lowest energy that is counted, as in the 2s bands of N, O and F, is left out, so its count can be short. That limit may run through a band here, so the marks and centres of H 1s and N 2p may depend on it.", "The remaining notes are on the crystal's structure and ground state.", "In our tests on crystals of molecules, so narrow a gap in r²SCAN+rVV10 was typically 25 to 40% narrower than HSE06's, which may itself be too narrow."]}, "run_times": {"this_property": ["Our DFT code, r²SCAN+rVV10 single point with density of states (60 atoms, 60 k-points, 400-point k-mesh for the density of states): 5.3 min on 16 vCPUs (Intel Xeon)."]}}